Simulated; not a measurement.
{"formula": "AgB4O6F", "space_group": "C2", "property": "lattice thermal conductivity", "of": {"temperature_K": 300}, "method": {"name": "the phonons' Boltzmann equation with three-phonon, four-phonon and isotope scattering, and wave-like tunnelling between branches, on forces from r²SCAN+rVV10", "program": "The DFT code, phono3py 4.13 and FourPhonon 1.3, with our own scripts for the force constants", "known_error": "In our tests near 300 K, some in PBEsol, crystals that were too anharmonic for this method or had imaginary modes came out at 0.3 to 4 times the measured value."}, "notes": ["The crystal is taken as perfectly ordered, and any mixing of its elements on one kind of site, as in a solid solution, would usually lower the conductivity, and greatly if their masses differ widely.", "Wavevectors q are in the reciprocal axes of the conventional cell.", "The remaining notes are on the crystal's structure and ground state.", "r²SCAN+rVV10 puts Cu's and Ag's filled d levels too high, so such a compound's gap is typically 0.8 to 1.5 eV too narrow, and can close."], "caution": "Some of these results are doubtful; see the notes after them.", "values": {"conductivity_W_per_m_K": null}, "structure": {"cell": {"a": 11.345, "b": 6.531, "c": 7.584, "beta": 108.42}, "sites": [["Ag", "4c", 0.1436, 0, 0.2242], ["B", "4c", 0.0629, 0.3139, 0.8297], ["B", "4c", 0.0999, 0.6663, 0.7857], ["B", "4c", 0.1171, 0.5424, 0.2965], ["B", "4c", 0.1958, 0.0162, 0.8097], ["O", "4c", 0.0231, 0.7056, 0.2695], ["O", "4c", 0.0603, 0.3497, 0.209], ["O", "4c", 0.1015, 0.1134, 0.8569], ["O", "4c", 0.1451, 0.4699, 0.8368], ["O", "4c", 0.1903, 0.8073, 0.7954], ["O", "4c", 0.2113, 0.6216, 0.2229], ["F", "4c", 0.1694, 0.5046, 0.4889]], "relaxed_in": "r²SCAN+rVV10", "starting_structure": "a guess, made by putting other elements into another crystal's structure, and relaxing or resizing it with learned potentials"}, "ground_state": {"method": "r²SCAN+rVV10", "program": "dft", "energy_above_hull_meV_per_atom": 15, "magnetic_order": "none"}, "notes_on_the_results": {"notes": ["The conductivity isn't settled, since the calculation gives its phonons a mean width of 8.4% of their frequencies, which is too wide for the method, whose limit is 8%. That width may be the method's error, since the crystal has stiff bonds, with phonons up to 1542 cm⁻¹, and where such bonds swing, as in a molecular ion, this method can overstate four-phonon scattering. Without four-phonon scattering, whose calculated rates are unsure once they are so high, the mean width would be 4.1%. The fitted force constants give no imaginary phonon.", "The solution itself came to 1.32 W/(m K), as a mean over directions. That and the figures below may be far off, and count as no values. In our tests, crystals that were too anharmonic mostly came out at 0.4 to 0.9 times their measured conductivities, but CuI at 4 times. The force constants were fitted to the forces in 142 randomly displaced supercells, with Born charges found by perturbation theory with r²SCAN.", "By direction, the solution came to 1.57 W/(m K) along a, 1.92 along b and 0.54 along c, and its principal values are 0.46, 1.58 and 1.92. The lowest lies 3° from the normal to a and b.", "The heat capacity is 2.06 MJ/(m³ K). In displacements as large as classical thermal motion's, the cubic forces are 12% of the harmonic ones. The strongest bonds set that figure, which says little of a loosely held atom. Over all the modes, most of which carry little heat, the phonons' widths are on average 8.4% of their frequencies, and would be 4.1% without four-phonon scattering. Four-phonon collisions make 28% of the scattering of those that carry the heat.", "Half of the heat is carried by phonons below 303 cm⁻¹, and nine tenths below 802, in a spectrum that reaches 1542 and whose widest gap runs from 1133 to 1251. Half is carried by free paths of over 1.8 nm, in modes that hold 6.1% of the heat capacity. Half is carried by phonons that are faster than 2.2 km/s, and half by those that live longer than 0.78 ps. These medians follow whichever modes still carry the heat, so more scattering can raise them. Those figures are of the mean over directions. In the worst one, half of the heat is carried by modes that hold 0.41% of the heat capacity, and the carriers' velocities have a median component that way of 1.2 km/s, and their lifetimes a median of 1.8 ps. In the best, those are 3.4%, 2.1 km/s and 0.76 ps.", "By frequency, in steps of 100 cm⁻¹ from zero, the shares of the heat are 29, 6, 13, 8, 4, 15, 6, 7 and 8%, with 3% above 900. By branch, counted from the lowest at each wavevector, the first 6 carry 10, 7, 3, 2, 3 and 1%, and the other 66 together 74%.", "These are the 8 modes with the largest shares of the heat on this mesh of 210 wavevectors, each with its number of equivalent wavevectors, its frequency, speed and lifetime, and their joint share: branch 2 at q = (0, 1/7, 0), ×2, 28 cm⁻¹, 3.6 km/s, 6.2 ps, 2.2%; branch 1 at q = (0, 0, 1/5), ×2, 11 cm⁻¹, 2.4 km/s, 9.5 ps, 1.9%; branch 1 at q = (0, 1/7, 0), ×2, 10 cm⁻¹, 1.5 km/s, 31 ps, 1.8%; branch 2 at q = (0, 1/7, 1/5), ×4, 32 cm⁻¹, 2.3 km/s, 3.9 ps, 1.2%; branch 2 at q = (0, 0, 1/5), ×2, 13 cm⁻¹, 1.4 km/s, 17 ps, 1.1%; branch 1 at q = (0, 1/7, 1/5), ×4, 28 cm⁻¹, 2.4 km/s, 3.0 ps, 1.0%; branch 2 at q = (1/3, 0, 0), ×2, 38 cm⁻¹, 2.8 km/s, 2.8 ps, 0.9%; branch 1 at q = (1/3, 1/7, 0), ×4, 19 cm⁻¹, 2.0 km/s, 3.4 ps, 0.8%. The modes nearest Γ also stand for the longer waves that the mesh misses, so their shares, and those of the lowest frequencies, depend on the mesh. The four-phonon rates are sampled at random, so the lifetime and share of a mode that is scattered mostly that way can be far off.", "It would be 31% higher without four-phonon scattering, 3% higher with one isotope of each element, and the same by relaxation times, which treat every collision as resisting the flow. Tunnelling between modes gives 41% of it, or 0.54 W/(m K), which is left out of the shares of the heat above. Our own correction for the longest sound waves, which phono3py's mesh samples poorly, gives 3% of the conductivity. In grains of 100 nm, whose walls scatter every phonon, it is 1.29 W/(m K), or 98% as much. That includes 0.54 W/(m K) of tunnelling, which was calculated again with the walls' scattering added to the modes' widths. Of the heat in those grains, tunnelling aside, half is carried below 307 cm⁻¹ and nine tenths below 803, and the lowest three branches carry 18%. With tunnelling, the conductivity within such a grain is 1.55 W/(m K) along a, 1.87 along b and 0.53 along c. Tunnelling isn't calculated again for the mean values without four-phonon scattering and with one isotope of each element, but is held at 0.54 W/(m K).", "By the fitted force constants, the lowest optical mode at Γ is 36 cm⁻¹, moving the atoms mostly along b, with 50% of its kinetic energy on Ag, 29% on O and 12% on B; and the lowest mode of the waves that double the cell, at q = (0, 0, 1/2), is 22 cm⁻¹, moving the atoms mostly along b, with 44% of its kinetic energy on Ag, 36% on O and 16% on B. Under 40 cm⁻¹ the fit can be off by tens of cm⁻¹, and can hide a weak instability. A mode can be low because its atoms are heavy, so these shares needn't show which atom is held most loosely.", "At 300 K its phonons are strongly damped. Heat then also shifts their frequencies, which is left out, and can change the value by a third or more. The widths and the four-phonon share may be too high, and the conductivity too low, since the crystal has stiff bonds, with phonons up to 1542 cm⁻¹, and where such bonds swing, as in a molecular ion, this method can overstate four-phonon scattering.", "In its harmonic spectrum, by frozen waves, a mode at Γ or on the zone's boundary is too soft, beside the calculation's noise, to be sure of its frequency or that it's real."]}, "run_times": {"this_property": ["Drawing of randomly displaced supercells: 6 s on 4 vCPUs (AMD EPYC).", "r²SCAN+rVV10 single point, 146 runs: from 5 s (72 atoms, 4 k-points) to 24 s (120 atoms, 2×2×2 k-mesh) on 16 vCPUs (AMD EPYC), summing to 27 min.", "r²SCAN DFPT permittivity and Born charges with their ground state (24 atoms, 36 k-points, further k-points of its own for the field's response): 16 s on 16 vCPUs (AMD EPYC).", "phono3py and FourPhonon, phonon Boltzmann transport with three-phonon scattering and randomly sampled four-phonon processes, after a fit of force constants to given forces (24 atoms, 210 three-phonon q-points): 23 min on 16 vCPUs (AMD EPYC).", "Together these used 14 vCPU-hours."]}}